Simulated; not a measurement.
{"formula": "Rb2Pb2Te2Se", "space_group": "C2/m", "property": "Bader charges", "method": {"name": "r²SCAN+rVV10, with Bader's analysis of the density", "program": "our DFT code", "known_error": "In our tests on over 100 crystals, our DFT code's and VASP's mean charges of an element differed by 0.01 e in the median, and by about 0.3 e at most, in perchlorates, where our DFT code's match a calculation with all the electrons."}, "notes": ["A Bader charge is not an oxidation state: in a salt it's usually smaller, and in an alloy it also counts how the atoms share the space.", "Our own script averages the atoms' charges, and gives any maximum of the density on a bond between two like atoms of a non-metal or metalloid to those atoms.", "The values leave out spin–orbit coupling.", "The remaining notes are on the crystal's structure and ground state.", "Without spin–orbit coupling, the gap in r²SCAN+rVV10 of a compound of Pb, Bi or Po can be far wider than the real one, as it is in PbTe and Bi₂Te₃.", "With spin–orbit coupling a gap in r²SCAN+rVV10 is usually too narrow, so it needn't be nearer the real one than the gap without."], "values": {"mean_charges_e": {"Rb": 0.8, "Pb": 0.69, "Te": -0.92, "Se": -1.15}, "mean_basin_volumes_Å3": {"Rb": 31.1, "Pb": 34.9, "Te": 54.1, "Se": 44.5}}, "structure": {"cell": {"a": 16.244, "b": 4.899, "c": 8.491, "beta": 119.54}, "sites": [["Rb", "4i", 0.4627, 0, 0.2376], ["Pb", "4i", 0.1949, 0, 0.2832], ["Te", "4i", 0.1583, 0, 0.6023], ["Se", "2a", 0, 0, 0]], "relaxed_in": "r²SCAN+rVV10", "starting_structure": "a calculated one from the Alexandria database"}, "ground_state": {"method": "r²SCAN+rVV10", "program": "our DFT code", "energy_above_hull_meV_per_atom": 76, "magnetic_order": "none"}, "notes_on_the_results": {"notes": ["The basins leave out 3% of the cell, where the density is under 0.001 electrons per bohr³."]}, "run_times": {"this_property": ["Our DFT code, r²SCAN+rVV10 single point with Bader charges (7 atoms, 135 k-points): 34 s on 4 vCPUs (Intel Xeon)."]}}